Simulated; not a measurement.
{"formula": "Bi3SbTe6", "space_group": "R-3m", "property": "a dopant's or impurity's charge states, levels and formation energy", "of": {"defect": "interstitial Cu"}, "series": ["Guests between the atoms in Bi3SbTe6 (R-3m)", "Cu between the atoms in different crystals"], "results": {"r²SCAN+rVV10": {"method": {"name": "r²SCAN+rVV10 supercell at one k-point, searched from several starting structures in PBEsol, corrected for its size, and set against HSE06's band edges, with the energies of the states that are stable or nearly so from a larger supercell of 120 atoms at four k-points", "program": "VASP 6.6.1 for the supercells and the alignment of the band edges, and our DFT code for the host's permittivities, gap in HSE06 and competing phases, with our own scripts for the search, the relaxations and the size correction", "known_error": "As it's run here, against 10 measured levels of interstitials (all in Si or Ge), this method was 0.08 eV off on average, or 7% of the gap (18% at worst), where guessing mid-gap is 27% off. Any that it didn't find in the gap (2) count as at its edge. That passed our mark. For impurities of all sorts it missed our pass mark in Ge, since it lacked over a fifth of the levels and it often mistook the change from one guest to another: 29 levels were 24% of the gap off on average, and mostly too high. The tests of the method as it's run here weren't blind: the calculation, and our rules for which values count, were refined after results on those cases had been seen, though nothing was fitted to them. Formation energies were checked only for 8 interstitial 3d metals in Si, and were 0.43 eV (16%) from measured ones on average, and mostly too low.", "formation_energies": "They are VASP's, all shifted by under 0.01 eV, which is our DFT code's difference from it on single points at a charge of +1, each with its own elements. That is because VASP's PAW files here are lighter."}, "values": {"host_band_gap_in_HSE06_eV": 0.7, "stable_charges": [1, 0], "transition_levels": [{"charges": "+1/0", "rests_on": "a hydrogen-like model with r²SCAN's band mass", "above_valence_band_eV": 0.7, "below_conduction_band_eV": 0.0, "kind": "shallow donor"}], "formation_energy_with_fermi_level_at_valence_band_top_eV": {"+1": 0.17, "0": 0.87, "-1": 1.66}, "formation_energy_with_fermi_level_in_mid_gap_eV": 0.52, "growth_for_these_energies": {"favours_the_defect": "most", "chemical_potentials_from_elements_at_0_K_eV": {"Cu": 0.0}, "in_equilibrium_with": ["elemental Cu"]}}, "bader_charges": {"method": "Bader's partition of r²SCAN+rVV10's density in our DFT code, on VASP's structures and spins, in units of e. They are usually much smaller than formal charges.", "by_the_cell's_charge": {"+1": {"guest": 0.19, "nearest_neighbours": [{"element": "Te", "count": 4, "mean_charge": -0.4, "in_the_perfect_crystal": -0.4}]}}}, "second_code": {"method": "Our DFT code repeated the stable states in r²SCAN+rVV10 as single points on VASP's structures and spins, with its own PAW files and its own energies of the elements. It then searched each for a lower electronic state, with the spin free and the atoms held. The structures, the band edges, any change in a larger supercell and any hydrogen-like estimate are taken from the first calculation, so those aren't checked.", "formation_energy_from_the_elements_in_mid_gap": {"VASP_eV": 0.52, "dft_eV": 0.52, "difference_as_percent": -0.2}, "search_by_charge": {"+1": "It found no state more than 0.05 eV lower."}}}, "HSE06": {"method": {"name": "HSE06 supercell at one k-point, with the atoms relaxed from where r²SCAN+rVV10 left them after a search in PBEsol, and corrected for its size, with r²SCAN+rVV10's changes of energy in a larger supercell of 120 atoms at four k-points", "program": "Our DFT code, after the semilocal runs in VASP 6.6.1, with our own scripts for the search, the relaxations and the size correction", "known_error": "As it's run here, against 9 measured levels of interstitials (all in Si or Ge), this method was 0.13 eV off on average, or 12% of the gap (28% at worst), where guessing mid-gap is 26% off. Any that it didn't find in the gap (2) count as at its edge. That missed our pass mark, since it lacked over a fifth of the levels. It gave no value for 1 more. For impurities of all sorts it missed our pass mark in Ge, since it lacked over a fifth of the levels and it often mistook the change from one guest to another: 30 levels were 24% of the gap off on average, and mostly too high. The tests of the method as it's run here weren't blind: the calculation, and our rules for which values count, were refined after results on those cases had been seen, though nothing was fitted to them."}, "values": {"host_band_gap_eV": 0.72, "stable_charges": [1, 0], "transition_levels": [{"charges": "+1/0", "rests_on": "a hydrogen-like model with r²SCAN's band mass", "above_valence_band_eV": 0.72, "below_conduction_band_eV": 0.0, "kind": "shallow donor"}]}}, "DD-RSH-CAM": {"method": {"name": "DD-RSH-CAM supercell at one k-point, with the atoms relaxed from where r²SCAN+rVV10 left them after a search in PBEsol, and corrected for its size, with r²SCAN+rVV10's changes of energy in a larger supercell of 120 atoms at four k-points", "program": "Our DFT code, after the semilocal runs in VASP 6.6.1, with our own scripts for the search, the relaxations and the size correction", "known_error": "As it's run here, against 9 measured levels of interstitials (all in Si or Ge), this method was 0.23 eV off on average, or 20% of the gap (54% at worst), and mostly too high, where guessing mid-gap is 26% off. Any that it didn't find in the gap (2) count as at its edge. That missed our pass mark, since it lacked over a fifth of the levels. It gave no value for 1 more. For impurities of all sorts it missed our pass mark in Ge, since it lacked over a fifth of the levels and it often mistook the change from one guest to another: 30 levels were 23% of the gap off on average, and mostly too high. The tests of the method as it's run here weren't blind: the calculation, and our rules for which values count, were refined after results on those cases had been seen, though nothing was fitted to them."}, "values": {"host_band_gap_eV": 0.56, "stable_charges": [1, 0], "transition_levels": [{"charges": "+1/0", "rests_on": "a hydrogen-like model with r²SCAN's band mass", "above_valence_band_eV": 0.56, "below_conduction_band_eV": 0.0, "kind": "shallow donor"}]}}}, "agreement": "The functionals r²SCAN+rVV10, HSE06 and DD-RSH-CAM agree that this defect can turn positive (a donor level), and that it is stable at a charge of +1 and 0. A level counts here however deep it is, and needn't dope the crystal. The one level that can be compared is (+1/0): r²SCAN+rVV10, HSE06 and DD-RSH-CAM make it shallow by the same hydrogen-like model, and differ by under 1% of the gap. These results aren't independent: the hybrids start from r²SCAN+rVV10's structures and spins, or from each other's, and try no other charge, and r²SCAN+rVV10 takes HSE06's band edges.", "formation_energy_from_the_elements_in_mid_gap": {"about": "The guest comes from its element at 0 K, and any atom that it replaces returns to its own, so no compound limits their chemical potentials. The Fermi level is in the middle of HSE06's gap, and each method has its own lowest charge there. The elements have r²SCAN's structures and magnetic orders in each method, but for weak moments and moves worth under 0.05 eV, and any change that r²SCAN found in a larger supercell is added in each. Unless it's noted otherwise, the r²SCAN and rev-vdW-DF2 values are VASP's, shifted by our DFT code's difference from it on single points in r²SCAN. The HSE06 value comes from the same code and supercells as its levels, with no dispersion forces. The rev-vdW-DF2 value comes from single points in VASP on r²SCAN's structures and spins, at each charge within 0.5 eV of the lowest in r²SCAN. HSE06's and rev-vdW-DF2's formation energies haven't been checked against measurements.", "r²SCAN+rVV10": {"program": "VASP, shifted towards our DFT code", "charge": 1, "energy_eV": 0.52}, "HSE06": {"program": "our DFT code", "charge": 1, "energy_eV": 0.22, "by_charge_with_fermi_level_at_valence_band_top_eV": {"+1": -0.14}}, "rev-vdW-DF2": {"program": "VASP, shifted towards our DFT code", "charge": 1, "energy_eV": 0.52}, "agreement": {"on_the_sign": "they agree", "spread_eV": 0.3, "spread_as_percent_of_the_mean_size": 71}}, "explaining_quantities": {"about": "These are for the first supercell, and the charges that came out stable, except those whose energy is only an estimate. Each functional relaxes from the last one's structure, and stops once it's predicted to gain under 8 meV more (16 in r²SCAN, after its first step), so distances may be a few hundredths of an Å off its own minimum, or still the last one's. One k-point can split bonds that should be equal, by as much as 6% for a soft centre in a narrow gap, and so a splitting of that size doesn't show a real distortion. A guest's move off its site may be false too. Orbitals are Kohn–Sham ones at the supercell's one k-point, which misses the band edges, and count from that functional's own valence-band top with no correction for the cell's charge, so they aren't transition levels. The nearest atoms needn't all be bonded.", "host_band_edges_on_r²SCAN+rVV10's_structure_with_the_mean_potentials_aligned": {"r²SCAN+rVV10": {"valence_band_top_eV": 0.0, "conduction_band_bottom_eV": 0.53}, "HSE06": {"valence_band_top_eV": -0.16, "conduction_band_bottom_eV": 0.54}}, "host_static_permittivity_in_r²SCAN_principal_values": [25.4, 127.7, 127.7], "r²SCAN+rVV10": {"moments_and_shares": "within VASP's atomic spheres", "by_charge": {"+1": {"no_atom_moved_in_this_functional": true, "nearest_atoms_Å": {"Te": [2.58, 2.61, 2.61, 2.62]}, "largest_move_of_a_host_atom_Å": 0.17, "the_cell's_moment_μB": 0, "highest_filled_orbital": {"eV": -0.37, "percent_on_the_guest": 7}, "lowest_empty_orbital": {"eV": 0.9, "percent_on_the_guest": 4}}}}, "HSE06": {"moments_and_shares": "Hirshfeld's and Voronoi's, in our DFT code", "by_charge": {"+1": {"nearest_atoms_Å": {"Te": [2.6, 2.63, 2.64, 2.65]}, "largest_move_of_a_host_atom_Å": 0.17, "the_cell's_moment_μB": 0, "highest_filled_orbital": {"eV": -0.35, "percent_on_the_guest": 2}, "lowest_empty_orbital": {"eV": 1.2, "percent_on_the_guest": 2}}}}, "DD-RSH-CAM": {"moments_and_shares": "Hirshfeld's and Voronoi's, in our DFT code", "by_charge": {"+1": {"nearest_atoms_Å": {"Te": [2.61, 2.65, 2.66, 2.66]}, "largest_move_of_a_host_atom_Å": 0.21, "the_cell's_moment_μB": 0, "highest_filled_orbital": {"eV": -0.41, "percent_on_the_guest": 1}, "lowest_empty_orbital": {"eV": 1.02, "percent_on_the_guest": 2}}}}}, "structure": {"host": {"relaxed_in": "r²SCAN+rVV10", "relaxed_by": "our DFT code", "cell": {"a": 8.738, "c": 31.27}, "sites": [["Bi", "18h", 0.1658, 0.8342, 0.7317], ["Sb", "6c", 0, 0, 0.3973], ["Te", "3a", 0, 0, 0], ["Te", "6c", 0, 0, 0.2124], ["Te", "9e", 0.5, 0, 0], ["Te", "18h", 0.162, 0.838, 0.5479]], "starting_structure": "an ordered model of a disordered alloy, made by putting other elements into a structure from the Materials Project or the Crystallography Open Database and relaxing it with the learned potential PET-OMat"}, "defect_in_r²SCAN+rVV10": {"supercell_vectors_Å": [[-4.369, -2.523, -10.423], [8.738, 5.045, -10.423], [0.0, -15.135, 0.0]], "the_16_nearest_atoms_from_the_guest_by_charge_Å": {"+1": [["Te", -0.03, -0.01, 2.58], ["Te", 2.22, -1.3, -0.4], ["Te", -2.23, -1.28, -0.44], ["Te", -0.02, 2.59, -0.4], ["Bi", 2.18, 1.27, -2.13], ["Bi", -0.02, -2.55, -2.16], ["Bi", -2.22, 1.27, -2.16], ["Te", 0.0, 0.01, -4.19], ["Bi", 2.21, 1.28, 4.24], ["Bi", 0.0, -2.59, 4.25], ["Bi", -2.25, 1.3, 4.25], ["Te", 4.35, -0.05, 2.46], ["Te", 2.12, 3.8, 2.46], ["Te", 2.21, -3.76, 2.47], ["Te", -2.16, 3.8, 2.47], ["Te", -2.25, -3.76, 2.49]]}}}, "notes": {"on all the methods": ["Charges from +3 to −1 were calculated, in a supercell of 60 atoms whose images lie 11.6 Å apart. There, at one mean-value k-point, away from Γ, VASP relaxed 98 defect structures with PBEsol, and then, with r²SCAN+rVV10, the best at each charge that the defect held. A relaxation stops, often at its first step in the second functional, once it is predicted to gain under 4 meV more in the first or 8 meV in the second (16 after its first step), and that gain is counted. One that runs out of steps may have up to 50 meV left. The size correction (after Kumagai and Oba) uses a static permittivity of 25 to 128 by axis. Of the structures in PBEsol, 60 began from random places, at charges of +1, 0 and −1, and 22 of these came to no usable end. An earlier best structure at each such charge was also relaxed further in PBEsol, towards a tolerance of 0.2 meV. Where PBEsol left other forms near the best there, the lowest few were relaxed in r²SCAN+rVV10 too. Last, four in PBEsol began from the best structure of a nearby charge. That stage, with its finds carried to nearby charges, lowered the first supercell's own state by 0.15 eV at 0 and 0.46 eV at −1. Since the first supercell's size can decide between close structures, two more of them, at a charge of +1, were relaxed in r²SCAN+rVV10 in a larger one too. No clearly lower state came of that.", "Only its likeliest places and some random ones were calculated, so a lower one may have been missed.", "A guest that takes a host atom's site, and leaves that atom between the others, can count as this defect too, but the search often misses such forms. The values aren't compared with those of the two as separate defects, which may cost less.", "Only the nearest neighbours are listed, so longer bonds may be left out.", "Every value leaves out spin–orbit coupling, which in r²SCAN+rVV10 narrows the host's gap by 0.46 eV (84%).", "The host was relaxed with its symmetry kept. On a coarser k-mesh that both codes took, VASP's gap with the supercell's PAW files differs from our DFT code's in HSE06 by −0.063 eV (−9.0%), and in DD-RSH-CAM by −0.051 eV (−9.0%). The conduction-band bottom is set by our DFT code's gap, so depths below it from VASP's cells would change by as much against VASP's own.", "DD-RSH-CAM's share of exact exchange comes from the electronic permittivity in r²SCAN, and wasn't made self-consistent. Fitted to the screening in the random-phase approximation on r²SCAN's bands, its inverse range is 1.16 Å⁻¹.", "Spin–orbit coupling closes the host's gap in r²SCAN, or nearly does, and may invert its bands, so that gap's change may understate how far the edges move.", "The search can still miss a lower structure. In 91 settled defects of a random sample, twelve further random starting structures at each charge that they held lowered the least energy at some Fermi level by over 0.1 eV in 11, in r²SCAN's first supercell. The median of those falls was 0.4 eV (17% of the gap), and the largest 1.9 eV. Counting unstable charges too, 27 of 424 states fell by over 0.1 eV. This record's search had one more round than was tested there, and how often that still misses a structure wasn't measured.", "At a charge of 0 and −1, the search's last stage replaced its earlier state, for a gain of under 0.5 eV. That earlier state could still be the lower in a larger supercell or a hybrid.", "To scale any error here, 0.1 eV is 14% of this crystal's gap in HSE06. The tests and other runs of ours that the methods' notes cite mostly used earlier builds of the programs."], "on r²SCAN+rVV10": ["Aligned by the mean electrostatic potential, HSE06's valence-band top lies 0.16 eV below r²SCAN+rVV10's, and its conduction-band bottom level with r²SCAN+rVV10's, whose gap is 0.53 eV with the supercell's settings. Unless it is said below, a deep level stays put while those edges move, so its depth changes by that edge's shift.", "With r²SCAN+rVV10, VASP also relaxed the states that are stable or nearly so in a larger supercell, of 120 atoms whose images lie 16.9 Å apart, and corrected them likewise. That changed their energies by +0.02 eV at +1, +0.01 eV at 0 and −0.06 eV at −1. In that cell they and the perfect crystal were last relaxed with four k-points in place of one, which by itself changed their energies by up to 0.10 eV, except that a state with a trapped or a widely spread carrier kept one, and takes that change from a state without it. The results include those changes, while the structures are the first cell's. Any other charge takes the change of the nearest one that was repeated. Counting from the valence-band top, the first cell alone gave (+1/0) shallow, under 0.01 eV from the conduction-band bottom by a hydrogen-like model.", "The level (+1/0) is shallow: no deeper state of its electron was found by a search that began in PBEsol, and a hydrogen-like model with a calculated band mass of 0.19 free-electron masses binds it by under 0.01 eV. No negative state was found to be stable in the gap (though the crossing (+1/−1) lies only 0.05 eV inside the conduction band).", "At a charge of +1, it has 4 Te at 2.58 to 2.62 Å.", "At a charge of −1 it or the atoms near it can rearrange, but the best such structure that was found misses being stable by 0.10 eV where it comes nearest: it has 1 Sb at 2.53 Å and 3 Te at 2.63 Å, and one Sb atom has moved 1.4 Å away from it.", "Where Cu has a partly filled d or f shell, its levels are less sure, since r²SCAN misplaces such a shell.", "The chemical potentials rest on energies at 0 K in r²SCAN+rVV10, by our DFT code, of the elements, the host and any competing phases, each relaxed within its symmetry and searched for lower magnetic states in small cells. Those phases were picked from lists of known and predicted crystals by earlier calculations and learned potentials' estimates, so one may have been missed. Unmeasured cells that seem to be only the host with a little of the guest weren't counted."], "on HSE06": ["Our DFT code then relaxed the perfect cell and four of the defect's structures in HSE06, on the same lattice but without dispersion forces. The perfect cell's atoms moved by up to 0.04 Å, which gained 0.05 eV, and the defect's structures were given the same moves beforehand. The valence-band top and the gap of 0.72 eV are HSE06's by our DFT code for the crystal's own cell, whose atoms were relaxed likewise, but on a k-mesh and with its symmetry kept. That widened the gap by 0.02 eV.", "At each structure's end our DFT code searched for a lower electronic state, with the net spin free. The atoms were held in that search, so it can miss a state that is lower only once they have moved. For the states that count it found none more than 0.03 eV lower.", "With r²SCAN+rVV10, VASP also relaxed the states that are stable or nearly so in a larger supercell, of 120 atoms whose images lie 16.9 Å apart, and corrected them likewise. That changed their energies by +0.02 eV at +1, +0.01 eV at 0 and −0.06 eV at −1. In that cell they and the perfect crystal were last relaxed with four k-points in place of one, which by itself changed their energies by up to 0.10 eV, except that a state with a trapped or a widely spread carrier kept one, and takes that change from a state without it. HSE06 wasn't run in that cell, and its energies at those charges are given the same changes. Any other charge takes the change of the nearest one that was repeated.", "As the Fermi level rises through the gap, the defect's charge goes from +1 to 0. (+1/0) is shallow: no deeper state of its electron was found, and a hydrogen-like model with a calculated band mass of 0.19 free-electron masses binds it by under 0.01 eV. No negative state was found to be stable in the gap (though the crossing (+1/−1) lies only 0.06 eV inside the conduction band).", "Counting from the valence-band top, the study from r²SCAN+rVV10's energies, in HSE06's gap of 0.70 eV on r²SCAN's structure, has (+1/0) shallow, under 0.01 eV from the conduction-band bottom by a hydrogen-like model.", "At a charge of +1, it has 4 Te at 2.60 to 2.65 Å.", "At a charge of −1 it can rearrange, but the best such structure that was found misses being stable by 0.12 eV where it comes nearest: it has 1 Sb at 2.55 Å and 3 Te at 2.65 Å, and one Sb atom has moved 1.5 Å away from it.", "The defect's own relaxation in HSE06 gained 0.02 eV at +1, 0.02 eV at 0 and 0.03 eV at −1.", "Where Cu has a partly filled d or f shell, its levels are less sure, since its starting structures and spins come from semilocal functionals, and a hybrid too can misplace such a shell.", "A shallow level's depth isn't the hybrid's own, since the model takes the mass and permittivity that the study in r²SCAN used."], "on DD-RSH-CAM": ["Our DFT code then relaxed the perfect cell and four of the defect's structures in DD-RSH-CAM, on the same lattice but without dispersion forces. The perfect cell's atoms moved by up to 0.02 Å, which gained 0.01 eV, and the defect's structures were given the same moves beforehand. The valence-band top and the gap of 0.56 eV are DD-RSH-CAM's by our DFT code for the crystal's own cell, whose atoms were relaxed likewise, but on a k-mesh and with its symmetry kept. That hardly changed the gap. DD-RSH-CAM's share of exact exchange falls from 100% at short range to 4% at long range, which is the inverse of the crystal's electronic permittivity, and is half way between at 0.4 Å.", "At each structure's end our DFT code searched for a lower electronic state, with the net spin free. The atoms were held in that search, so it can miss a state that is lower only once they have moved. For the states that count it found none more than 0.03 eV lower.", "With r²SCAN+rVV10, VASP also relaxed the states that are stable or nearly so in a larger supercell, of 120 atoms whose images lie 16.9 Å apart, and corrected them likewise. That changed their energies by +0.02 eV at +1, +0.01 eV at 0 and −0.06 eV at −1. In that cell they and the perfect crystal were last relaxed with four k-points in place of one, which by itself changed their energies by up to 0.10 eV, except that a state with a trapped or a widely spread carrier kept one, and takes that change from a state without it. DD-RSH-CAM wasn't run in that cell, and its energies at those charges are given the same changes. Any other charge takes the change of the nearest one that was repeated.", "As the Fermi level rises through the gap, the defect's charge goes from +1 to 0. (+1/0) is shallow: no deeper state of its electron was found, and a hydrogen-like model with a calculated band mass of 0.19 free-electron masses binds it by under 0.01 eV. No negative state was found to be stable in the gap (though the crossing (+1/−1) lies only 0.11 eV inside the conduction band).", "Counting from the valence-band top, the study from r²SCAN+rVV10's energies, in HSE06's gap of 0.7 eV, has (+1/0) shallow, under 0.01 eV from the conduction-band bottom by a hydrogen-like model.", "At a charge of +1, it has 4 Te at 2.61 to 2.66 Å.", "At a charge of −1 it can rearrange, but the best such structure that was found misses being stable by 0.23 eV where it comes nearest: it has 1 Sb at 2.61 Å and 3 Te at 2.70 Å, and one Sb atom has moved 1.6 Å away from it.", "The defect's own relaxation in DD-RSH-CAM gained 0.03 eV at +1, 0.05 eV at 0 and 0.06 eV at −1.", "Where Cu has a partly filled d or f shell, its levels are less sure, since its starting structures and spins come from semilocal functionals, and a hybrid too can misplace such a shell.", "A shallow level's depth isn't the hybrid's own, since the model takes the mass and permittivity that the study in r²SCAN used."]}, "run_times": ["HSE06 single point, with a search for lower states, in our DFT code (60 atoms): 643 s on 8 vCPUs (Intel Xeon).", "HSE06 relaxation, with a search for lower states, in our DFT code, 5 runs (60 to 61 atoms): 864 to 2,512 s each on 8 vCPUs (AMD EPYC, Intel Xeon).", "HSE06 band edges of the host in our DFT code, 2 runs (20 atoms): 47 to 67 s each on 16 vCPUs (AMD EPYC, Intel Xeon).", "HSE06 relaxation of the host's own cell in our DFT code (20 atoms): 63 s on 8 vCPUs (AMD EPYC).", "DD-RSH-CAM single point, with a search for lower states, in our DFT code (60 atoms): 1,200 s on 8 vCPUs (Intel Xeon).", "DD-RSH-CAM relaxation, with a search for lower states, in our DFT code, 5 runs (60 to 61 atoms): 595 to 2,311 s each on 8 vCPUs (AMD EPYC, Intel Xeon).", "DD-RSH-CAM band edges of the host in our DFT code, 2 runs (20 atoms): 55 to 75 s each on 16 vCPUs (AMD EPYC, Intel Xeon).", "DD-RSH-CAM relaxation of the host's own cell in our DFT code (20 atoms): 223 s on 8 vCPUs (Intel Xeon).", "HSE06 single point of a reference in our DFT code (1 atoms): 14 s on 8 vCPUs (AMD EPYC).", "r²SCAN+rVV10 single point, with a search for lower states, in our DFT code, 2 runs (60 to 61 atoms): 95 to 136 s each on 8 vCPUs (AMD EPYC, Intel Xeon).", "r²SCAN+rVV10 single point of a reference in our DFT code (1 atoms): 3 s on 8 vCPUs (AMD EPYC)."]}